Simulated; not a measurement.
{"formula": "BaCaAs2", "space_group": "P-62m", "property": "Seebeck coefficient against doping and temperature", "of": {"carriers": "electrons"}, "method": {"name": "Boltzmann equation at a constant relaxation time, on r²SCAN's bands with spin–orbit coupling and without rVV10", "program": "The DFT code and BoltzTraP2 26.3.1", "known_error": "In our tests on 18 doped crystals with gaps under 1 eV in r²SCAN, it missed 76 measured coefficients by 24 μV/K in the median, and nine in ten by under 100."}, "notes": ["BoltzTraP2 interpolated the bands from 233 k-points that symmetry leaves distinct, and misses further points near the edges by about 1 meV.", "The undoped values hang on the gap, and the coefficient above all on the assumption that electrons and holes have the same relaxation time.", "Each mass is that of one parabolic band with as many electrons and the same conductivity or Seebeck coefficient. Those are of the electrons alone, and count the undoped crystal's own among them.", "While one sign of carrier conducts, the coefficient depends on how the relaxation time changes with energy, and not on its length. The second set of values has scattering in proportion to the density of states, which in doped crystals missed measurements by more, nearly always falling short, and sometimes had the wrong sign.", "The highest power factor is sought among the dopings of 10¹⁷ to 10²¹ per cm³ that give the coefficient the carriers' own sign, and leave the Fermi level within 0.5 eV of the gap.", "Doping only moves the Fermi level in the static crystal's bands, which is crude at 10²¹ per cm³. Phonon drag and polarons are left out, and whether the crystal can be so doped or so heated isn't calculated."], "caution": "Some of these results are doubtful; see the notes after them.", "structure": {"cell": {"a": 8.212, "c": 6.367}, "sites": [["Ba", "3f", 0.3598, 0, 0], ["Ca", "3g", 0.6858, 0, 0.5], ["As", "2e", 0, 0, 0.2081], ["As", "4h", "1/3", "2/3", 0.3069]], "relaxed_in": "r²SCAN+rVV10", "starting_structure": "a calculated one from the Open Quantum Materials Database"}, "values": {"net_doping_per_cm3": [1e+18, 1e+19, 1e+20, 1e+21], "seebeck_coefficient_microvolt_per_K": {"300 K": [-376, -332, -169, -14], "600 K": [-196, -246, -217, -33], "900 K": [-172, -183, -206, -53]}, "seebeck_coefficient_with_scattering_by_density_of_states_microvolt_per_K": {"300 K": [-223, -238, -120, 10], "600 K": [-114, -173, -207, -4], "900 K": [-169, -178, -204, -20]}, "seebeck_coefficient_by_axis_microvolt_per_K": {"a": {"300 K": [169, -213, -61, -138], "600 K": [285, 272, 3, -165], "900 K": [272, 273, 234, -169]}, "c": {"300 K": [-437, -338, -172, -14], "600 K": [-284, -304, -220, -32], "900 K": [-237, -240, -221, -52]}}, "conductivity_over_relaxation_time_1e18_per_ohm_m_s": {"300 K": [0.16, 0.94, 9.0, 73], "600 K": [1.6, 2.0, 8.7, 73], "900 K": [5.1, 5.4, 10, 71]}, "conductivity_over_relaxation_time_by_axis_1e18_per_ohm_m_s": {"a": {"300 K": [0.024, 0.059, 0.31, 0.4], "600 K": [0.38, 0.29, 0.21, 0.67], "900 K": [0.98, 0.91, 0.49, 0.92]}, "c": {"300 K": [0.42, 2.7, 26, 220], "600 K": [4.1, 5.4, 26, 220], "900 K": [13, 14, 29, 210]}}, "undoped_seebeck_coefficient_microvolt_per_K": {"300 K": -238, "600 K": -189, "900 K": -171}, "undoped_seebeck_coefficient_with_scattering_by_density_of_states_microvolt_per_K": {"300 K": -64, "600 K": -107, "900 K": -168}, "undoped_seebeck_coefficient_by_axis_microvolt_per_K": {"a": {"300 K": 317, "600 K": 285, "900 K": 272}, "c": {"300 K": -370, "600 K": -280, "900 K": -237}}, "undoped_conductivity_over_relaxation_time_1e18_per_ohm_m_s": {"300 K": 0.11, "600 K": 1.6, "900 K": 5.1}, "undoped_conductivity_over_relaxation_time_by_axis_1e18_per_ohm_m_s": {"a": {"300 K": 0.032, "600 K": 0.39, "900 K": 0.99}, "c": {"300 K": 0.27, "600 K": 4.0, "900 K": 13}}, "undoped_carriers_of_each_sign_per_cm3": {"300 K": 8.1e+17, "600 K": 1.3e+19, "900 K": 4.8e+19}, "fermi_level_above_the_conduction_band_bottom_eV": {"300 K": [-0.07, -0.02, 0.06, 0.35], "600 K": [-0.1, -0.08, 0.02, 0.34], "900 K": [-0.09, -0.09, -0.01, 0.33]}, "conductivity_mass_in_electron_masses": {"300 K": [0.3, 0.3, 0.31, 0.39], "600 K": [0.32, 0.32, 0.33, 0.39], "900 K": [0.34, 0.34, 0.34, 0.4]}, "seebeck_mass_in_electron_masses": {"300 K": [1.3, 1.4, 1.6, 0.47], "600 K": [1.3, 1.3, 1.2, 0.54], "900 K": [1.1, 1.1, 1.0, 0.6]}, "highest_power_factor_over_relaxation_time_1e10_W_per_m_K2_s": {"300 K": 27, "600 K": 45, "900 K": 54}, "doping_at_that_power_factor_per_cm3": {"300 K": 2e+20, "600 K": 2e+20, "900 K": 3e+20}, "seebeck_coefficient_at_that_power_factor_microvolt_per_K": {"300 K": -141, "600 K": -172, "900 K": -160}, "gap_of_these_bands_eV": 0.16}, "ground_state": {"method": "r²SCAN+rVV10", "program": "dft", "energy_above_hull_meV_per_atom": 36, "magnetic_order": "none"}, "notes_on_the_results": {"notes": ["The undoped crystal's own electrons and holes change the coefficient by 10 μV/K or more up to 10¹⁸ per cm³ at 300 K, up to 10¹⁹ at 600 K and up to 10²⁰ at 900 K, and the second set's often at heavier doping and lower temperature too. Those values hang on the gap, and on giving electrons and holes the same relaxation time. r²SCAN usually makes a gap too narrow. HSE06 gives these bands a gap of 0.46 eV.", "The bands have a gap of 0.16 eV, against a gap of 0.24 eV without spin–orbit coupling.", "Within 0.3 eV of their bottom, the conduction bands have minima at A (one valley). Valleys with a barrier of under 15 meV between them count as one.", "The values without an axis are for grains of all orientations side by side. It can conduct under 5% as well in the plane of a and b as it does at best, so the coefficient there is of little use, and a few carriers of the other sign can set it.", "The remaining notes are on the crystal's structure and ground state.", "Another structure of this formula, one from OQMD in space group P-6m2, lies 34 meV per atom below the crystal.", "In r²SCAN+rVV10, a gap as narrow as this crystal's is often half the real one, or less."]}, "run_times": {"this_property": ["r²SCAN single point, 2 runs (12 atoms): 10 s (36 k-points) and 20 s (150 k-points) on 4 vCPUs (AMD EPYC).", "r²SCAN single point with band energies (12 atoms, 80 k-points, bands at 64 k-points): 15 s on 16 vCPUs (AMD EPYC).", "r²SCAN single point with band energies (12 atoms, 80 k-points, bands at 21 k-points): 28 s on 4 vCPUs (AMD EPYC).", "r²SCAN+SOC single point with band energies, 4 runs (12 atoms, 80 k-points): from 49 s (bands at 20 k-points) to 89 s (bands at 84 k-points) on 16 vCPUs (Intel Xeon), summing to 5.0 min.", "BoltzTraP2, band interpolation and Boltzmann transport (12 atoms, 18 bands, 233 irreducible k-points): 9 s on 4 vCPUs (Intel Xeon).", "BoltzTraP2, band interpolation and search for valleys (12 atoms, 18 bands, 233 irreducible k-points): 7 s on 4 vCPUs (Intel Xeon).", "Together these used 88 vCPU-minutes."]}}